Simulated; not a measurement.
{"step": "a step that breaks Si219–H235 and forms Si101–Si219, O105–Hf196 and O220–H235, which the search gave in place of Si–H–Si → Si–Si + H on a nearby anion, in a cell of charge +1", "site": "a vacancy of O", "place": "0.9 Å into the amorphous HfSiO₄ from interface 1, the upper (001) face of Si under HfSiO₄", "stack": "HfSiO₄ on Si(001)", "model": "The clean cell has 234 atoms and is 10.9 × 10.9 Å in the plane. It repeats 17 Å of Si and 16 Å of amorphous HfSiO₄, with no vacuum. The cell is a periodic stack of 17 Å of Si(001), at its own r²SCAN lattice in the plane, and 16 Å of amorphous HfSiO₄, of about 5.5 g/cm³. The channel's two faces have 24 Si–O and 4 Si–H bonds, and 2 Si–Si between their own atoms. The film has just enough oxygen to close every shell. The learned potentials NEP89 and PET-MAD melted the film and cooled it over about 160 ps, with restraints that kept the faces' chosen bonds, the layers and a small dipole, and kept it from crystallising. It was chosen from several such quenches for a clean gap and a weak field in the channel, in r²SCAN. r²SCAN made and undid 24 defects in it, to let it settle, and relaxed its atoms and its period. A real interface has many local structures, and this is only one model.", "method": "Plane-wave PAW DFT in our DFT code, with waves that fade out about a cutoff of 510 eV and end at 561, the one k-point (¼, ¼, ¼) and 0.01 eV of Gaussian smearing. A model of springs sketched routes for this step, with its possible partners and the sides from which they meet. PET-MAD and another learned potential followed those, and proposed 6 routes. The meta-GGA r²SCAN took a single point at each one's top, and relaxed the ends of each, with all atoms free in a fixed lattice. It ran a climbing-image nudged elastic band of five inner images on 2 of them, and the one with about the lowest top is given, with a preference for the named bonds and for low ends. The screened hybrid HSE06 then relaxed that route's ends and band again. The values in the double range-separated hybrid HISS are single points on HSE06's structures. A charge's periodic images are removed by this study's own solution of Komsa and Pasquarello's model for layered dielectrics. A band edge is the bulk's in the same functional, lined up by the potential in its layer. Every functional's start, top and end were solved with a search for lower electronic states. This is one step at one site of one model, and another mechanism can be lower. The energies have no vibrations, tunnelling or temperature.", "known_errors": "Against 10 measured activation energies of H₂'s reaction with dangling bonds and of the H's loss, with zero-point terms, HSE06 was 0.35 eV off on average (16% of their size). That missed our marks, but beat predicting no change between like cases. The others' mean misses were: HISS 0.36 eV (17%), r²SCAN 0.39 eV (18%). At the Si and Ge of a channel, its barriers counted from H₂ in the gas were on average 0.33 eV too low (21%), and its energies to free an H atom 0.48 eV too high (18%). Some of the measured barriers count from H₂ dissolved in the oxide, which could move that first error by 0.1 eV (6%) either way. Those are all in Si, SiGe, SiC or SiO₂, and no other material's, passivant's or step's energy was checked. In 162 cases drawn at random, a wider search from another seed found a top over 0.1 eV lower in r²SCAN for 11, by up to 1.05 eV (65% of its barrier). In 124 cases, VASP's r²SCAN barrier on the same structures differed by 0.01 eV on average (0.9%).", "notes": ["The path was begun for the named step, so a more direct one between these ends can be much lower.", "In HSE06 and r²SCAN the step between the relaxed ends differs from its name, as Si101–H235 is parted at both ends.", "In HSE06 and r²SCAN H235 starts on Si219 alone, and not midway in a bond.", "The two paths differ in whether O105–Hf196 changes, so some of the functionals' spread may come from that."], "conventions": "The reaction energy is the end's less the start's. Each is this route's own local minimum, with the reactants or the products side by side, and their lowest form can lie well under it. Atoms keep their numbers in the clean stack, but for added ones and the site's own H, which follow those, and z runs across the layers. Each near atom is given in one periodic image, so a bond may cross the cell's edge. An IAO charge is an atom's charge in our DFT code's intrinsic atomic orbitals. This thin cell's gap is wider than the bulk's, so it can hold a carrier on atoms that it would leave in a thick layer.", "bonds_in_HSE06": {"broken": ["Si219–H235"], "formed": ["Si101–Si219", "O105–Hf196", "O220–H235"]}, "barrier_eV": {"HSE06": 1.42, "HISS": 1.62, "r²SCAN": 1.36}, "reverse_barrier_eV": {"HSE06": 1.61, "HISS": 1.75, "r²SCAN": 1.47}, "reaction_energy_eV": {"HSE06": -0.19, "HISS": -0.13, "r²SCAN": -0.11}, "agreement_of_the_functionals": {"spread_of_the_barrier": "0.26 eV, or 18% of HSE06's barrier", "all_give_the_reaction_energy_one_sign": true}, "paths": {"HSE06": {"distance_along_it_angstrom": [0.0, 0.59, 1.31, 2.03, 2.85, 3.58, 4.4], "uncorrected_energy_eV": [0.0, 0.03, 0.42, 1.42, 0.02, -0.17, -0.19], "lengths_angstrom": {"Si101–Si219": [3.67, 3.49, 3.25, 2.98, 2.66, 2.55, 2.53], "Si101–H235": [2.23, 2.0, 1.87, 2.03, 2.42, 2.59, 2.96], "O105–Hf196": [2.85, 2.72, 2.56, 2.51, 2.4, 2.36, 2.38], "Si219–H235": [1.5, 1.53, 1.56, 1.75, 2.31, 2.75, 3.45], "O220–H235": [2.91, 2.84, 2.28, 1.45, 0.97, 0.96, 0.97]}}, "r²SCAN": {"distance_along_it_angstrom": [0.0, 0.51, 1.18, 1.79, 2.56, 3.27, 4.01], "uncorrected_energy_eV": [0.0, 0.04, 0.53, 1.36, 0.12, -0.1, -0.11], "lengths_angstrom": {"Si101–Si219": [3.5, 3.39, 3.19, 2.96, 2.66, 2.55, 2.52], "Si101–H235": [2.01, 1.89, 1.87, 2.03, 2.41, 2.56, 2.84], "Si219–H235": [1.54, 1.55, 1.57, 1.74, 2.28, 2.75, 3.31], "O220–H235": [2.92, 2.76, 2.17, 1.46, 0.98, 0.97, 0.97]}}}, "hydrogen's_vibrations_in_r²SCAN": {"moving_atoms_with_all_others_held": ["H235"], "harmonic_modes_per_cm": {"start": [775, 850, 1776], "top": ["1245i", 1094, 1346], "end": [322, 921, 3592]}, "zero_point_energy_to_add_eV": {"barrier": {"H": -0.06, "D": -0.042}, "reverse_barrier": {"H": -0.149, "D": -0.105}, "reaction_energy": {"H": 0.089, "D": 0.063}}}, "rates": {"about": "Estimates as (kT/h) exp(−barrier/kT), with any zero-point term above, and with no entropy or tunnelling. They are for atoms that already lie as at that end, so the supply of a reactant isn't in them. A barrier under 0.15 eV has none, nor has a path with no top between its ends, or an end that is held or that lies over a dip. The isotope ratio is from the harmonic partition functions of the modes above. An error of 0.1 eV is a factor of 18 at 125 °C, and of 6 at 400 °C.", "forward at 125 °C": {"log10_per_second": {"HSE06": -4.3, "HISS": -6.8, "r²SCAN": -3.5}, "spread_in_decades": 3.3, "rate_over_that_with_D_for_every_moving_H": 1.8}, "forward at 400 °C": {"log10_per_second": {"HSE06": 3.0, "HISS": 1.5, "r²SCAN": 3.4}, "spread_in_decades": 1.9, "rate_over_that_with_D_for_every_moving_H": 1.6}, "reverse at 125 °C": {"log10_per_second": {"HSE06": -5.6, "HISS": -7.3, "r²SCAN": -3.8}, "spread_in_decades": 3.5, "rate_over_that_with_D_for_every_moving_H": 4.3}, "reverse at 400 °C": {"log10_per_second": {"HSE06": 2.2, "HISS": 1.2, "r²SCAN": 3.3}, "spread_in_decades": 2.1, "rate_over_that_with_D_for_every_moving_H": 2.6}}, "electrons_in_HSE06": {"gap of Si, eV": 1.13, "start": {"iao_charges": {"H235": -0.2, "Si219": 1.6, "Si101": 0.8, "O220": -0.77}, "localised orbitals over the valence edge of Si": [{"eV": 0.94, "spin": "both", "filling": 0.0, "largest_shares": {"Si101": 0.32, "H235": 0.09, "Si87": 0.05, "Si95": 0.05}}]}, "top": {"iao_charges": {"H235": 0.11, "Si219": 1.48, "Si101": 0.6, "O220": -0.79}, "localised orbitals over the valence edge of Si": [{"eV": 1.17, "spin": "both", "filling": 0.0, "largest_shares": {"Si101": 0.27, "Si95": 0.09, "H235": 0.08, "Si87": 0.05}}]}, "end": {"iao_charges": {"H235": 0.38, "Si219": 1.39, "Si101": 0.43, "O220": -0.78}}}, "ends_in_HSE06": {"start": [{"atom": "H235", "bonds_angstrom": {"Si219": 1.504}}, {"atom": "Si219", "bonds_angstrom": {"H235": 1.504, "O154": 1.6, "O215": 1.603, "O133": 1.683}, "bond_angles_degrees": [95.3, 107.0, 110.2, 112.4, 113.4, 117.8]}, {"atom": "Si101", "bonds_angstrom": {"O105": 1.63, "Si95": 2.304, "Si90": 2.309}, "bond_angles_degrees": [109.6, 112.7, 129.4]}, {"atom": "O220", "bonds_angstrom": {"Hf196": 1.94, "Hf172": 1.99}, "bond_angles_degrees": [142.4]}], "end": [{"atom": "H235", "bonds_angstrom": {"O220": 0.968}}, {"atom": "Si219", "bonds_angstrom": {"O154": 1.623, "O215": 1.642, "O133": 1.726, "Si101": 2.531}, "bond_angles_degrees": [91.7, 101.1, 109.2, 110.1, 117.8, 121.8]}, {"atom": "Si101", "bonds_angstrom": {"O105": 1.735, "Si90": 2.403, "Si95": 2.422, "Si219": 2.531}, "bond_angles_degrees": [97.8, 101.7, 106.4, 107.8, 117.2, 122.7]}, {"atom": "O220", "bonds_angstrom": {"H235": 0.968, "Hf172": 2.13, "Hf196": 2.132}, "bond_angles_degrees": [100.4, 108.5, 142.8]}]}, "near_atoms_in_HSE06_angstrom": {"start": {"H235": [1.21, 0.12, -0.39], "O220": [-1.39, -0.24, 0.87], "Si219": [1.55, 0.34, 1.06], "Si101": [0.67, -0.96, -2.26], "O105": [-0.29, -1.97, -1.41], "O133": [1.03, -1.02, 1.9], "O215": [1.01, 1.77, 1.54], "Hf196": [-1.09, -2.1, 1.33], "O109": [-1.83, 2.31, -0.33], "Hf172": [-2.57, 1.31, 1.28], "O154": [3.11, 0.12, 1.36], "Si90": [-0.5, 0.8, -3.2], "Si98": [-2.19, 1.8, -1.8], "O207": [-1.41, 2.4, 2.4], "Si191": [0.1, 2.9, 2.3], "O107": [-3.32, 0.64, -1.4], "Si100": [-1.5, -3.06, -1.89], "O111": [-2.13, -3.25, -0.39], "Si156": [2.16, -1.42, 3.07], "O147": [-1.06, -1.85, 3.45], "O192": [-3.0, -2.5, 1.76], "O190": [-2.85, 0.25, 3.3], "Si95": [2.47, -2.13, -3.09], "Si231": [-1.57, -0.42, 4.11], "O113": [4.1, 1.44, -0.64], "O165": [2.68, -0.15, 3.9], "O223": [-4.53, -0.27, 1.17], "Si97": [-4.32, -0.46, -2.14]}, "top, those over 0.1 Å from the start": {"H235": [0.0, 0.0, 0.0], "O220": [-1.23, -0.22, 0.73], "Si219": [1.43, 0.25, 0.97], "Si101": [0.7, -0.77, -1.74], "O105": [-0.28, -2.0, -1.16], "O133": [1.02, -1.12, 1.87], "Hf196": [-1.06, -2.19, 1.22], "O154": [3.01, 0.07, 1.1], "Si90": [-0.48, 0.77, -3.09], "O107": [-3.32, 0.7, -1.31], "O190": [-2.84, 0.16, 3.19], "Si95": [2.4, -2.0, -2.93], "Si231": [-1.58, -0.49, 4.04], "O165": [2.67, -0.15, 3.77]}, "end, those over 0.1 Å from the start": {"H235": [-1.79, -0.25, -0.27], "O220": [-1.59, -0.26, 0.68], "Si219": [1.48, 0.19, 0.74], "Si101": [0.84, -0.7, -1.54], "O105": [-0.27, -1.92, -1.02], "O133": [0.94, -1.1, 1.76], "O215": [0.92, 1.63, 1.29], "Hf196": [-1.01, -2.24, 1.22], "O109": [-1.92, 2.34, -0.26], "Hf172": [-2.72, 1.42, 1.34], "O154": [3.02, -0.01, 1.23], "Si90": [-0.39, 0.77, -2.99], "Si191": [0.13, 2.76, 2.19], "Si100": [-1.38, -3.02, -1.82], "O111": [-2.05, -3.39, -0.36], "Si156": [2.1, -1.41, 2.97], "O192": [-2.98, -2.48, 1.66], "Si95": [2.37, -1.99, -2.92], "O165": [2.61, -0.12, 3.79]}}, "other_routes_in_r²SCAN": ["Its top lies 0.00 eV over the given one's, and in it O154–Si156 also breaks, Si101–H235 doesn't change as named and O154–Si219 also forms."], "run_times": ["r²SCAN relaxation in our DFT code (234 atoms): 97 s on 16 vCPUs (AMD EPYC).", "r²SCAN single point with a search for lower states in our DFT code (234 atoms): 191 s on 16 vCPUs (AMD EPYC).", "sketches of the reaction's routes from a model of springs: 4 s on 2 vCPUs (Intel Xeon).", "searches for saddles and their ends with a learned potential, and not DFT (234 atoms): 25 s on one shared H100.", "r²SCAN single point in our DFT code, 6 runs (234 atoms): 47 to 160 s each on 16 vCPUs (AMD EPYC, AMD EPYC 9755, Intel Xeon Platinum 8175M).", "r²SCAN relaxation of a reaction's end in our DFT code, 2 runs (234 atoms): 156 to 258 s each on 16 vCPUs (AMD EPYC, Intel Xeon).", "r²SCAN relaxation of a reaction's end in our DFT code, 9 runs (234 atoms): 11 to 13 s each on one H100.", "search of the reaction's routes with the learned potential PET-MAD (234 atoms): 877 s on 16 vCPUs (AMD EPYC).", "r²SCAN elastic band in our DFT code, 2 runs (234 atoms): 40 to 42 s each on one H100.", "r²SCAN single point with a search for lower states in our DFT code, 3 runs (234 atoms): 15 to 23 s each on one H100.", "HSE06 relaxation in our DFT code (234 atoms): 419 s on 16 vCPUs (AMD EPYC).", "HSE06 single point with a search for lower states in our DFT code (234 atoms): 46 s on one H200.", "HSE06 relaxation of a reaction's end in our DFT code, 2 runs (234 atoms): 17 to 19 s each on one H100.", "HSE06 elastic band in our DFT code (234 atoms): 98 s on one H100.", "HSE06 single point with a search for lower states in our DFT code, 3 runs (234 atoms): 48 s each on one H100.", "HISS single point with a search for lower states in our DFT code, 4 runs (234 atoms): 65 to 94 s each on one H100.", "r²SCAN displacements of hydrogen in our DFT code, 3 runs (234 atoms): 264 to 313 s each on 16 vCPUs (AMD EPYC 9755, Intel Xeon 6975P-C)."]}